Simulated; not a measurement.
{"formula": "Cs2KCd2Cl7", "space_group": "I4/mmm", "property": "spin–orbit splittings at the band edges", "method": {"name": "r²SCAN with spin–orbit coupling", "program": "dft", "known_error": "In our tests on 11 semiconductors with no atom heavier than tellurium, r²SCAN's split-off energies were typically 5% under the measured ones (in Carrier and Wei, arXiv:cond-mat/0403409), while its gaps are usually too narrow, and its spin splittings have had only one test against measurement (Sakano et al., arXiv:1205.3005)."}, "notes": ["The bands, and so the gap, were made self-consistent with spin–orbit coupling, with no atom moved.", "The crystal has an inversion, which with time reversal keeps every level twofold, so no band's spins are split.", "Coordinates of k are in the reciprocal axes of the conventional cell.", "The remaining notes are on the crystal's structure and ground state.", "The gap of a halide in r²SCAN+rVV10 is typically 25 to 35% too narrow, by our tests."], "structure": {"cell": {"a": 5.198, "c": 26.935}, "sites": [["Cs", "4e", 0, 0, 0.1799], ["K", "2a", 0, 0, 0], ["Cd", "4e", 0, 0, 0.4032], ["Cl", "2b", 0, 0, 0.5], ["Cl", "4e", 0, 0, 0.3077], ["Cl", "8g", 0, 0.5, 0.0901]], "relaxed_in": "r²SCAN+rVV10", "starting_structure": "a calculated one from the Alexandria database"}, "values": {"r²SCAN_gap_without_the_coupling_eV": 3.2, "r²SCAN_gap_with_the_coupling_eV": 3.2, "valence_top_at": "zone-boundary point k = (0.5, 0, 0.5)", "conduction_bottom_at": "Γ", "valence_spin_splitting_meV": 0, "valence_spin_splitting_coefficient_α_eV_Å": 0, "conduction_spin_splitting_meV": 0, "conduction_spin_splitting_coefficient_α_eV_Å": 0}, "ground_state": {"method": "r²SCAN+rVV10", "program": "dft", "energy_above_hull_meV_per_atom": 28, "magnetic_order": "none"}, "notes_on_the_results": {"notes": ["Without the coupling, neither edge is a threefold level that lies clear of the other bands, so no split-off energy is given."]}, "run_times": {"this_property": ["r²SCAN single point, 2 runs (12 atoms): 13 s (25 k-points) and 24 s (100 k-points) on 4 vCPUs (Intel Xeon).", "r²SCAN single point with band energies, 2 runs (12 atoms, 25 k-points): 11 s (bands at 23 k-points) and 24 s (bands at 32 k-points) on 4 vCPUs (Intel Xeon).", "r²SCAN+SOC single point with band energies (12 atoms, 25 k-points, with a search for the band edges over many further k-points): 24 s on 16 vCPUs (AMD EPYC).", "Together these used 11 vCPU-minutes."]}}